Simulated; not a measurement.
{"formula": "Ti4AgIn5", "space_group": "P4/mmm", "property": "orbital make-up of the electronic states", "method": {"name": "r²SCAN, with Löwdin's projections of the states", "program": "our DFT code", "known_error": "In our tests on 61 crystals, our DFT code and VASP agreed within 0.05 eV on a centre and 1 point on a share nine times in ten, but another choice of orbitals often changes a share by 10 to 60% of itself, and typically moves a centre by 0.1 eV, or by 0.3 for an early metal's d and 0.7 for a metal's p."}, "notes": ["Our DFT code projects the states on free atoms' orbitals, made orthogonal by Löwdin's method, and our own script averages over energy, so counts and shares are approximate.", "A shell's centre is the mean energy of the middle 80% of its filled states, over all its element's atoms, and its marks are the means around their 10% and 90% points. Its count includes its share of the bonds, so a formally empty shell has one too.", "Energies are from the Fermi level, and states are counted down to −12 eV, or −17 for Ti 3d, In 5s and In 5p. A shell may have gaps between its marks, so its centre is a mean and needn't be a level. Weight in a distant band can pull a mark far out, and the centre too.", "Densities of states are of both spins, and are converged to about 5%, except beside narrow peaks and in dips. Those at the Fermi level are averaged over about 0.1 eV, so beside a steep edge they take in its tail.", "The rest of the states lies in shells that aren't named, such as most elements' outer s, or in no orbital, as between the atoms. Most metals' empty p shells aren't projected on, so their neighbours' counts and shares take in part of that weight.", "These states are calculated without spin–orbit coupling, which would split In 5p."], "caution": "The crystal's structure or ground state is in some doubt; see the notes after the results.", "values": {"filled_shells": {"Ti 3d": {"electrons_per_atom": 2.9, "centre_eV": -1.22, "lower_mark_eV": -3.7, "upper_mark_eV": -0.3}, "Ag 4d": {"electrons_per_atom": 9.8, "centre_eV": -5.47, "lower_mark_eV": -6.5, "upper_mark_eV": -4.5}, "In 5s": {"electrons_per_atom": 1.1, "centre_eV": -6.3, "lower_mark_eV": -9.0, "upper_mark_eV": -2.7}, "In 5p": {"electrons_per_atom": 2.4, "centre_eV": -3.25, "lower_mark_eV": -7.4, "upper_mark_eV": -1.0}}, "states_at_the_fermi_level_per_eV_per_atom": 0.58, "mean_states_per_eV_per_atom_in_ranges_from_the_fermi_level": {"−1.5 to 0 eV": 0.71, "−0.3 to 0 eV": 0.58, "0 to 0.3 eV": 0.52, "0 to 1.5 eV": 0.74}, "shares_at_the_fermi_level_percent": {"Ti 3d": 79, "In 5p": 13, "In 5s": 1, "the rest": 6}, "states_at_the_fermi_level_per_eV_per_atom_of_its_element": {"Ti 3d": 1.14, "Ag 4d": 0.028, "In 5s": 0.013, "In 5p": 0.15}}, "structure": {"cell": {"a": 3.004, "c": 21.314}, "sites": [["Ti", "2g", 0, 0, 0.1996], ["Ti", "2g", 0, 0, 0.3994], ["Ag", "1a", 0, 0, 0], ["In", "1d", 0.5, 0.5, 0.5], ["In", "2h", 0.5, 0.5, 0.101], ["In", "2h", 0.5, 0.5, 0.2998]], "relaxed_in": "r²SCAN", "starting_structure": "a calculated one from the Alexandria database"}, "ground_state": {"method": "r²SCAN", "program": "our DFT code", "energy_above_hull_meV_per_atom": 27, "magnetic_order": "antiferromagnetic"}, "repeats": [{"of": "the analysis of the shells", "report": ["VASP has no result, since this run didn't finish."]}, {"of": "the analysis of the Fermi level", "report": ["VASP has no result, since this run didn't finish."]}], "notes_on_the_results": {"notes": ["Within 1.5 eV of the Fermi level the density of states, per eV and atom and averaged over about 0.1 eV, is highest (1.56) at the upper end of that range. Within 1.5 eV of the Fermi level it is lowest (0.39) at +0.30 eV.", "The remaining notes are on the crystal's structure and ground state.", "Only some starts reach its moments, and DFT often gives such a metal moments that the real one lacks, so this one's may not be real."]}, "run_times": {"this_property": ["Our DFT code, r²SCAN single point with density of states (20 atoms, 9×9×9 k-mesh, 16×16×16 k-mesh for the density of states, spin-polarised): 3.6 min on 16 vCPUs (AMD EPYC)."]}}